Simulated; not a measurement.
{"formula": "NiAu5", "space_group": "C2/m", "property": "magnetic moments under pressure", "method": {"name": "r²SCAN, from cells of slightly less and more volume with the shape and atoms relaxed, at 0 K", "program": "dft", "known_error": "In our tests of r²SCAN on three strongly magnetic metals, the net moment's fall with pressure was within 12% of the measured one in two of them, but three times too small in YFe₂, and in 29 crystals whose d ln m/d ln V was 1 or more, another meta-GGA found no magnetic order in half, and typically differed by a factor of two in the rest."}, "notes": ["The values leave out spin–orbit coupling.", "The remaining notes are on the crystal's structure and ground state.", "r²SCAN can give a metal moments that are too large, or that the real one lacks, and can choose the wrong order."], "caution": "The crystal's structure or ground state is in some doubt; see the notes after the results.", "structure": {"cell": {"a": 9.745, "b": 2.922, "c": 7.512, "beta": 112.57}, "sites": [["Ni", "2a", 0, 0, 0], ["Au", "2c", 0, 0, 0.5], ["Au", "4i", 0.3314, 0, 0.6853], ["Au", "4i", 0.349, 0, 0.1541]], "relaxed_in": "r²SCAN", "starting_structure": "a calculated one from the Alexandria database"}, "values": {"log_moment_slope_with_log_volume": 3.19, "hydrostatic_bulk_modulus_GPa": 153}, "ground_state": {"method": "r²SCAN", "program": "dft", "energy_above_hull_meV_per_atom": 62, "magnetic_order": "antiferromagnetic", "kind_of_order_is_decided_in_this_method": false}, "notes_on_the_results": {"notes": ["With 2% less and more volume (steps of 0.02 in ln V), and the shape and atoms relaxed, in the same magnetic order, the pressure changes by +3.25 and −2.88 GPa, which is a bulk modulus of 153 GPa. Each 1% of volume changes a by 0.45%, b by 0.22% and c by 0.33%, and the angles too.", "The integral of the spin density's size, which is 0.14 μB per atom, changes by −6.52% when squeezed and by +6.23% when stretched, so d ln m/d ln V is 3.19.", "The remaining notes are on the crystal's structure and ground state.", "The magnetic order is undecided, since the lowest states are too close to rank with confidence."]}, "run_times": {"this_property": ["r²SCAN relaxation in a fixed cell, 9 runs (12 atoms, 480 k-points, spin-polarised): from 39 s to 1.7 min (both of those: 2 steps) on 16 vCPUs, summing to 9.6 min."]}}